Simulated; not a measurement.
{"formula": "La5Cu4As4O4Cl2", "space_group": "I4/mmm", "property": "orbital make-up of the electronic states", "method": {"name": "r²SCAN, with Löwdin's projections of the states", "program": "our DFT code", "known_error": "In our tests on 61 crystals, our DFT code and VASP agreed within 0.05 eV on a centre and 1 point on a share nine times in ten, but another choice of orbitals often changes a share by 10 to 60% of itself, and typically moves a centre by 0.1 eV, or by 0.3 for an early metal's d and 0.7 for a metal's p."}, "notes": ["Our DFT code projects the states on free atoms' orbitals, made orthogonal by Löwdin's method, and our own script averages over energy, so counts and shares are approximate.", "A shell's centre is the mean energy of the middle 80% of its filled states, over all its element's atoms, and its marks are the means around their 10% and 90% points. Its count includes its share of the bonds, so a formally empty shell has one too.", "What a shell has below the lowest energy that is counted, as in the 2s bands of N, O and F, is left out, so its count can be short.", "Energies are from the Fermi level, and states are counted down to −12 eV, or −17 for As 4s. A shell may have gaps between its marks, so its centre is a mean and needn't be a level. Weight in a distant band can pull a mark far out, and the centre too.", "Densities of states are of both spins, and are converged to about 5%, except beside narrow peaks and in dips. Those at the Fermi level are averaged over about 0.1 eV, so beside a steep edge they take in its tail.", "The rest of the states lies in shells that aren't named, such as most elements' outer s, or in no orbital, as between the atoms. Most metals' empty p shells aren't projected on, so their neighbours' counts and shares take in part of that weight.", "The d shell of La is wide enough to take in part of the neighbours' states, so its weight in the filled states and at the Fermi level can be too high.", "The f shell of La is empty in the free atom, so its count is mixed in from other states, and its weight in the filled states and at the Fermi level depends much on the projection."], "structure": {"cell": {"a": 4.108, "c": 41.934}, "sites": [["La", "2a", 0, 0, 0], ["La", "4e", 0, 0, 0.1959], ["La", "4e", 0, 0, 0.3619], ["Cu", "8g", 0, 0.5, 0.0648], ["As", "4e", 0, 0, 0.0955], ["As", "4e", 0, 0, 0.4689], ["O", "8g", 0, 0.5, 0.1669], ["Cl", "4e", 0, 0, 0.2719]], "relaxed_in": "r²SCAN", "starting_structure": "a calculated one from the Materials Project"}, "values": {"filled_shells": {"La 5d": {"electrons_per_atom": 1.4, "centre_eV": -3.73, "lower_mark_eV": -6.2, "upper_mark_eV": -1.2}, "La 4f": {"electrons_per_atom": 0.2, "centre_eV": -2.89, "lower_mark_eV": -4.4, "upper_mark_eV": -0.5}, "Cu 3d": {"electrons_per_atom": 9.7, "centre_eV": -3.09, "lower_mark_eV": -4.2, "upper_mark_eV": -1.8}, "As 4s": {"electrons_per_atom": 1.6, "centre_eV": -11.16, "lower_mark_eV": -12.7, "upper_mark_eV": -6.0}, "As 4p": {"electrons_per_atom": 3.9, "centre_eV": -3.32, "lower_mark_eV": -5.7, "upper_mark_eV": -0.6}, "O 2p": {"electrons_per_atom": 4.7, "centre_eV": -3.5, "lower_mark_eV": -4.5, "upper_mark_eV": -2.6}, "Cl 3p": {"electrons_per_atom": 5.4, "centre_eV": -4.24, "lower_mark_eV": -5.3, "upper_mark_eV": -3.1}}, "states_at_the_fermi_level_per_eV_per_atom": 0.15, "mean_states_per_eV_per_atom_in_ranges_from_the_fermi_level": {"−1.5 to 0 eV": 0.29, "−0.3 to 0 eV": 0.29, "0 to 0.3 eV": 0.13, "0 to 1.5 eV": 0.11}, "shares_at_the_fermi_level_percent": {"As 4p": 55, "Cu 3d": 21, "La 5d": 9, "La 4f": 6, "As 4s": 2, "O 2p": 2, "the rest": 6}, "states_at_the_fermi_level_per_eV_per_atom_of_its_element": {"La 5d": 0.052, "La 4f": 0.037, "Cu 3d": 0.15, "As 4s": 0.011, "As 4p": 0.4, "O 2p": 0.011, "Cl 3p": 0.001}}, "ground_state": {"method": "r²SCAN", "program": "our DFT code", "energy_above_hull_meV_per_atom": 0, "magnetic_order": "none"}, "notes_on_the_results": {"notes": ["Within 1.5 eV of the Fermi level the density of states, per eV and atom and averaged over about 0.1 eV, is highest (0.43) at −1.35 eV. Within 1.5 eV of the Fermi level it is lowest (0.069) at +1.40 eV."]}, "run_times": {"this_property": ["Our DFT code, r²SCAN single point with density of states (19 atoms, 9×9×9 k-mesh, 16×16×16 k-mesh for the density of states): 1.8 min on 16 vCPUs (AMD EPYC)."]}}